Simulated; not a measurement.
{"material": "amorphous In₀.₈Ti₀.₂O₁.₆ on GaN", "family": "amorphous insulators on GaN and silicon carbide", "design": {"channel": "GaN", "host": "In", "guest": "Ti", "share": 0.2, "nitrogen": 0}, "what": "one periodic stack of amorphous In₀.₈Ti₀.₂O₁.₆ and GaN(0001), with two interfaces", "formula": "Ga120In36Ti9H18N120O81", "method": "Quenched from the melt with the learned potential PET-MAD, and partly relaxed in r²SCAN with the channel's inner planes held. The barriers use this stack's line-up, HSE06 edges for the channel, and dielectric-dependent PBE0 edges for the vibrating glass. The channel is two mirrored halves, whose backs are capped with hydrogen and face each other across a gap.", "check_against_measurements": {"summary": "Barriers for holes were compared with 18 photoemission values from three groups, mostly of simple oxides on GaN. A change of insulator within one group's values was 0.63 eV off, against 1.03 eV for predicting no change, but among the metal oxides alone it was hardly better than predicting no change. Barriers for electrons failed the same check (1.6 eV off, no better than no change), and oxynitrides, the interface's own dipole and the other properties are unchecked.", "properties": {"barrier for holes": {"bar": "missed, with an error in a change of 0.63 eV, where 0.5 was allowed and predicting no change gives 1.03", "least_change_taken_as_resolved": "0.65 eV"}}, "failed": {"barrier for electrons": "an error in a change of 1.63 eV, against a bar of 0.50 and 1.60 for predicting no change"}}, "known_limit": "Against 12 measured cases on GaN and SiC, ten of this method's conduction edges were within about 0.8 eV, as often high as low. MgO's was about 3 eV too low, and that of an oxide of Al and Ti 1.5 eV too high. So a change in the barrier for electrons between insulators was no better than predicting none.", "caveats": ["By our own rule, a cell is partly crystallised if its cations' strongest Bragg peak is over half a perfect crystal's. Glassy ones have 0.15 to 0.4 of it, and some lie between.", "The hybrid's gaps of these glasses can miss those of real films by about 2 eV either way. Silica's is 9.9 eV against a measured 8.9 (Afanas'ev and Stesmans, 2000), and MgO's barriers on GaN are 2.3 eV for holes and 0.1 for electrons, against a measured 1.2 and 2.8 (Supardan and colleagues, 2019)."], "quench_ps": 13.8, "partly_crystallised": false, "strongest_bragg_peak_of_the_cations": 0.475, "barriers_ev": {"electrons": -1.077, "holes": 1.09}, "r2scan_gap_at_one_k_point_ev": 1.321, "largest_force_left_ev_angstrom": 0.098, "structure_from_learned_potential": {"lattice_angstrom": [[9.567, 5.524, 0.0], [-9.567, 5.524, 0.0], [0.0, 0.0, 46.961]], "sites_fractional": [["Ga", 0.0026, 0.5025, 0.5964], ["Ga", 0.1705, 0.8375, 0.5975], ["Ga", 0.0048, 0.0024, 0.5981], ["Ga", 0.1681, 0.3325, 0.5971], ["Ga", 0.3373, 0.6686, 0.5979], ["Ga", 0.334, 0.1685, 0.5983], ["Ga", 0.5027, 0.5007, 0.5974], ["Ga", 0.6688, 0.8325, 0.5996], ["Ga", 0.5035, 0.0009, 0.5979], ["Ga", 0.6676, 0.3343, 0.5968], ["Ga", 0.837, 0.6686, 0.597], ["Ga", 0.8346, 0.1665, 0.5984], ["N", 0.1703, 0.6691, 0.5842], ["N", 0.3373, 0.0027, 0.584], ["N", 0.1685, 0.1677, 0.5832], ["N", 0.3343, 0.501, 0.584], ["N", 0.5033, 0.8337, 0.5843], ["N", 0.5012, 0.3334, 0.5838], ["N", 0.6693, 0.6682, 0.5837], ["N", 0.8354, 0.0005, 0.5852], ["N", 0.6689, 0.1669, 0.5837], ["N", 0.8356, 0.5015, 0.5832], ["N", 0.0038, 0.8361, 0.5836], ["N", 0.0016, 0.3337, 0.584], ["Ga", 0.1675, 0.6673, 0.5424], ["Ga", 0.3341, 0.0007, 0.5426], ["Ga", 0.167, 0.1665, 0.5422], ["Ga", 0.3335, 0.5002, 0.5425], ["Ga", 0.5008, 0.8334, 0.5427], ["Ga", 0.4998, 0.3331, 0.5424], ["Ga", 0.667, 0.6673, 0.5426], ["Ga", 0.8334, 0.9999, 0.5431], ["Ga", 0.6669, 0.1664, 0.5425], ["Ga", 0.8334, 0.5003, 0.542], ["Ga", 0.0006, 0.8339, 0.5424], ["Ga", 0.0001, 0.3329, 0.5424], ["N", 0.0, 0.5, 0.5285], ["N", 0.1667, 0.8333, 0.5285], ["N", 0.0, 0.0, 0.5285], ["N", 0.1667, 0.3333, 0.5285], ["N", 0.3333, 0.6667, 0.5285], ["N", 0.3333, 0.1667, 0.5285], ["N", 0.5, 0.5, 0.5285], ["N", 0.6667, 0.8333, 0.5285], ["N", 0.5, 0.0, 0.5285], ["N", 0.6667, 0.3333, 0.5285], ["N", 0.8333, 0.6667, 0.5285], ["N", 0.8333, 0.1667, 0.5285], ["Ga", 0.0, 0.5, 0.4869], ["Ga", 0.1667, 0.8333, 0.4869], ["Ga", 0.0, 0.0, 0.4869], ["Ga", 0.1667, 0.3333, 0.4869], ["Ga", 0.3333, 0.6667, 0.4869], ["Ga", 0.3333, 0.1667, 0.4869], ["Ga", 0.5, 0.5, 0.4869], ["Ga", 0.6667, 0.8333, 0.4869], ["Ga", 0.5, 0.0, 0.4869], ["Ga", 0.6667, 0.3333, 0.4869], ["Ga", 0.8333, 0.6667, 0.4869], ["Ga", 0.8333, 0.1667, 0.4869], ["N", 0.1667, 0.6667, 0.4732], ["N", 0.3333, 1.0, 0.4732], ["N", 0.1667, 0.1667, 0.4732], ["N", 0.3333, 0.5, 0.4732], ["N", 0.5, 0.8333, 0.4732], ["N", 0.5, 0.3333, 0.4732], ["N", 0.6667, 0.6667, 0.4732], ["N", 0.8333, 1.0, 0.4732], ["N", 0.6667, 0.1667, 0.4732], ["N", 0.8333, 0.5, 0.4732], ["N", 0.0, 0.8333, 0.4732], ["N", 1.0, 0.3333, 0.4732], ["Ga", 0.1667, 0.6667, 0.4316], ["Ga", 0.3333, 1.0, 0.4316], ["Ga", 0.1667, 0.1667, 0.4316], ["Ga", 0.3333, 0.5, 0.4316], ["Ga", 0.5, 0.8333, 0.4316], ["Ga", 0.5, 0.3333, 0.4316], ["Ga", 0.6667, 0.6667, 0.4316], ["Ga", 0.8333, 1.0, 0.4316], ["Ga", 0.6667, 0.1667, 0.4316], ["Ga", 0.8333, 0.5, 0.4316], ["Ga", 0.0, 0.8333, 0.4316], ["Ga", 1.0, 0.3333, 0.4316], ["N", 0.0, 0.5, 0.4179], ["N", 0.1667, 0.8333, 0.4179], ["N", 0.0, 0.0, 0.4179], ["N", 0.1667, 0.3333, 0.4179], ["N", 0.3333, 0.6667, 0.4179], ["N", 0.3333, 0.1667, 0.4179], ["N", 0.5, 0.5, 0.4179], ["N", 0.6667, 0.8333, 0.4179], ["N", 0.5, 0.0, 0.4179], ["N", 0.6667, 0.3333, 0.4179], ["N", 0.8333, 0.6667, 0.4179], ["N", 0.8333, 0.1667, 0.4179], ["Ga", 0.0, 0.5, 0.3762], ["Ga", 0.1667, 0.8333, 0.3762], ["Ga", 0.0, 0.0, 0.3762], ["Ga", 0.1667, 0.3333, 0.3762], ["Ga", 0.3333, 0.6667, 0.3762], ["Ga", 0.3333, 0.1667, 0.3762], ["Ga", 0.5, 0.5, 0.3762], ["Ga", 0.6667, 0.8333, 0.3762], ["Ga", 0.5, 0.0, 0.3762], ["Ga", 0.6667, 0.3333, 0.3762], ["Ga", 0.8333, 0.6667, 0.3762], ["Ga", 0.8333, 0.1667, 0.3762], ["N", 0.1667, 0.6667, 0.3626], ["N", 0.3333, 1.0, 0.3626], ["N", 0.1667, 0.1667, 0.3626], ["N", 0.3333, 0.5, 0.3626], ["N", 0.5, 0.8333, 0.3626], ["N", 0.5, 0.3333, 0.3626], ["N", 0.6667, 0.6667, 0.3626], ["N", 0.8333, 1.0, 0.3626], ["N", 0.6667, 0.1667, 0.3626], ["N", 0.8333, 0.5, 0.3626], ["N", 0.0, 0.8333, 0.3626], ["N", 1.0, 0.3333, 0.3626], ["H", 0.3333, 1.0, 0.3409], ["H", 0.1667, 0.1667, 0.3409], ["H", 0.3333, 0.5, 0.3409], ["H", 0.5, 0.8333, 0.3409], ["H", 0.6667, 0.6667, 0.3409], ["H", 0.6667, 0.1667, 0.3409], ["H", 0.8333, 0.5, 0.3409], ["H", 0.0, 0.8333, 0.3409], ["H", 1.0, 0.3333, 0.3409], ["Ga", 0.998, 0.4976, 0.0006], ["Ga", 0.1623, 0.8281, 0.0011], ["Ga", 0.9953, 0.9944, 0.0002], ["Ga", 0.1632, 0.3328, 0.0007], ["Ga", 0.33, 0.6637, 1.0], ["Ga", 0.3303, 0.1646, 0.001], ["Ga", 0.4973, 0.499, 0.9997], ["Ga", 0.6641, 0.8295, 0.9993], ["Ga", 0.499, 0.9967, 0.0002], ["Ga", 0.6634, 0.3293, 0.9995], ["Ga", 0.8305, 0.6651, 1.0], ["Ga", 0.8322, 0.1643, 0.0002], ["N", 0.1641, 0.6631, 0.0142], ["N", 0.3312, 0.9971, 0.0134], ["N", 0.1627, 0.1643, 0.0135], ["N", 0.3304, 0.4982, 0.0139], ["N", 0.4961, 0.8301, 0.0138], ["N", 0.4981, 0.3311, 0.0136], ["N", 0.6644, 0.6628, 0.0139], ["N", 0.8315, 0.9983, 0.0136], ["N", 0.6646, 0.1639, 0.0134], ["N", 0.83, 0.4968, 0.0131], ["N", 0.9972, 0.83, 0.0143], ["N", 0.9968, 0.3315, 0.0144], ["Ga", 0.1667, 0.6661, 0.0554], ["Ga", 0.3334, 0.9996, 0.0551], ["Ga", 0.166, 0.1664, 0.0551], ["Ga", 0.3333, 0.5001, 0.0552], ["Ga", 0.4997, 0.8328, 0.055], ["Ga", 0.5002, 0.3335, 0.055], ["Ga", 0.6664, 0.6662, 0.055], ["Ga", 0.8331, 0.9997, 0.055], ["Ga", 0.6666, 0.1665, 0.055], ["Ga", 0.8329, 0.4997, 0.0549], ["Ga", 0.9995, 0.8329, 0.0554], ["Ga", 0.9996, 0.3332, 0.0555], ["N", 0.0, 0.5, 0.0689], ["N", 0.1667, 0.8333, 0.0689], ["N", 0.0, 0.0, 0.0689], ["N", 0.1667, 0.3333, 0.0689], ["N", 0.3333, 0.6667, 0.0689], ["N", 0.3333, 0.1667, 0.0689], ["N", 0.5, 0.5, 0.0689], ["N", 0.6667, 0.8333, 0.0689], ["N", 0.5, 0.0, 0.0689], ["N", 0.6667, 0.3333, 0.0689], ["N", 0.8333, 0.6667, 0.0689], ["N", 0.8333, 0.1667, 0.0689], ["Ga", 0.0, 0.5, 0.1106], ["Ga", 0.1667, 0.8333, 0.1106], ["Ga", 0.0, 0.0, 0.1106], ["Ga", 0.1667, 0.3333, 0.1106], ["Ga", 0.3333, 0.6667, 0.1106], ["Ga", 0.3333, 0.1667, 0.1106], ["Ga", 0.5, 0.5, 0.1106], ["Ga", 0.6667, 0.8333, 0.1106], ["Ga", 0.5, 0.0, 0.1106], ["Ga", 0.6667, 0.3333, 0.1106], ["Ga", 0.8333, 0.6667, 0.1106], ["Ga", 0.8333, 0.1667, 0.1106], ["N", 0.1667, 0.6667, 0.1242], ["N", 0.3333, 1.0, 0.1242], ["N", 0.1667, 0.1667, 0.1242], ["N", 0.3333, 0.5, 0.1242], ["N", 0.5, 0.8333, 0.1242], ["N", 0.5, 0.3333, 0.1242], ["N", 0.6667, 0.6667, 0.1242], ["N", 0.8333, 1.0, 0.1242], ["N", 0.6667, 0.1667, 0.1242], ["N", 0.8333, 0.5, 0.1242], ["N", 0.0, 0.8333, 0.1242], ["N", 1.0, 0.3333, 0.1242], ["Ga", 0.1667, 0.6667, 0.1659], ["Ga", 0.3333, 1.0, 0.1659], ["Ga", 0.1667, 0.1667, 0.1659], ["Ga", 0.3333, 0.5, 0.1659], ["Ga", 0.5, 0.8333, 0.1659], ["Ga", 0.5, 0.3333, 0.1659], ["Ga", 0.6667, 0.6667, 0.1659], ["Ga", 0.8333, 1.0, 0.1659], ["Ga", 0.6667, 0.1667, 0.1659], ["Ga", 0.8333, 0.5, 0.1659], ["Ga", 0.0, 0.8333, 0.1659], ["Ga", 1.0, 0.3333, 0.1659], ["N", 0.0, 0.5, 0.1795], ["N", 0.1667, 0.8333, 0.1795], ["N", 0.0, 0.0, 0.1795], ["N", 0.1667, 0.3333, 0.1795], ["N", 0.3333, 0.6667, 0.1795], ["N", 0.3333, 0.1667, 0.1795], ["N", 0.5, 0.5, 0.1795], ["N", 0.6667, 0.8333, 0.1795], ["N", 0.5, 0.0, 0.1795], ["N", 0.6667, 0.3333, 0.1795], ["N", 0.8333, 0.6667, 0.1795], ["N", 0.8333, 0.1667, 0.1795], ["Ga", 0.0, 0.5, 0.2212], ["Ga", 0.1667, 0.8333, 0.2212], ["Ga", 0.0, 0.0, 0.2212], ["Ga", 0.1667, 0.3333, 0.2212], ["Ga", 0.3333, 0.6667, 0.2212], ["Ga", 0.3333, 0.1667, 0.2212], ["Ga", 0.5, 0.5, 0.2212], ["Ga", 0.6667, 0.8333, 0.2212], ["Ga", 0.5, 0.0, 0.2212], ["Ga", 0.6667, 0.3333, 0.2212], ["Ga", 0.8333, 0.6667, 0.2212], ["Ga", 0.8333, 0.1667, 0.2212], ["N", 0.1667, 0.6667, 0.2348], ["N", 0.3333, 1.0, 0.2348], ["N", 0.1667, 0.1667, 0.2348], ["N", 0.3333, 0.5, 0.2348], ["N", 0.5, 0.8333, 0.2348], ["N", 0.5, 0.3333, 0.2348], ["N", 0.6667, 0.6667, 0.2348], ["N", 0.8333, 1.0, 0.2348], ["N", 0.6667, 0.1667, 0.2348], ["N", 0.8333, 0.5, 0.2348], ["N", 0.0, 0.8333, 0.2348], ["N", 1.0, 0.3333, 0.2348], ["H", 0.3333, 1.0, 0.2566], ["H", 0.1667, 0.1667, 0.2566], ["H", 0.3333, 0.5, 0.2566], ["H", 0.5, 0.8333, 0.2566], ["H", 0.6667, 0.6667, 0.2566], ["H", 0.6667, 0.1667, 0.2566], ["H", 0.8333, 0.5, 0.2566], ["H", 0.0, 0.8333, 0.2566], ["H", 1.0, 0.3333, 0.2566], ["O", 0.1741, 0.839, 0.6371], ["O", 0.3291, 0.4932, 0.7381], ["O", 0.6611, 0.8235, 0.9618], ["O", 0.1147, 0.0183, 0.8007], ["O", 0.5159, 0.3571, 0.7393], ["In", 0.8713, 0.4025, 0.7659], ["Ti", 0.1497, 0.6603, 0.9344], ["In", 0.2066, 0.6524, 0.7827], ["O", 0.0528, 0.41, 0.7473], ["O", 0.8099, 0.3103, 0.6902], ["O", 0.1475, 0.5028, 0.9159], ["O", 0.4284, 0.1281, 0.803], ["In", 0.2111, 0.3464, 0.7731], ["In", 0.3365, 0.504, 0.9334], ["O", 0.1972, 0.0204, 0.6866], ["O", 0.7351, 0.1011, 0.8093], ["O", 0.4846, 0.1475, 0.9147], ["In", 0.5322, 0.0326, 0.7274], ["O", 0.144, 0.985, 0.9156], ["O", 0.1779, 0.3205, 0.6364], ["O", 0.6683, 0.4991, 0.6942], ["O", 0.4655, 0.6768, 0.9039], ["In", 0.842, 0.1222, 0.6962], ["O", 0.4998, 0.9963, 0.96], ["Ti", 0.1942, 0.5279, 0.7243], ["O", 0.3131, 0.3158, 0.6854], ["O", 0.3194, 0.6598, 0.9601], ["O", 0.652, 0.4775, 0.9112], ["O", 0.031, 0.7005, 0.689], ["O", 0.796, 0.4478, 0.8568], ["In", 0.5348, 0.3176, 0.7815], ["In", 0.4872, 0.3299, 0.9356], ["In", 0.5067, 0.9546, 0.8144], ["O", 0.6903, 0.2359, 0.7433], ["In", 0.999, 0.5292, 0.8413], ["O", 0.9988, 0.499, 0.6365], ["O", 0.0291, 0.1568, 0.6849], ["In", 0.0018, 0.0136, 0.7617], ["Ti", 0.9837, 0.328, 0.9372], ["O", 0.6348, 0.9818, 0.6969], ["In", 0.3371, 0.49, 0.6605], ["O", 0.2053, 0.1764, 0.7507], ["In", 0.4278, 0.5616, 0.8279], ["O", 0.4853, 0.7889, 0.8435], ["In", 0.1833, 0.8451, 0.7154], ["O", 0.0077, 0.1992, 0.7872], ["In", 0.3167, 0.9838, 0.9383], ["O", 0.8113, 0.923, 0.7881], ["O", 0.8473, 0.6738, 0.9607], ["Ti", 0.9658, 0.8233, 0.9354], ["In", 0.3192, 0.6971, 0.8755], ["O", 0.0137, 0.2131, 0.9121], ["In", 0.3754, 0.0403, 0.6608], ["O", 0.3219, 0.1566, 0.9613], ["In", 0.0362, 0.9641, 0.8742], ["Ti", 0.8497, 0.6902, 0.7222], ["O", 0.8578, 0.0699, 0.7387], ["In", 0.0042, 0.8429, 0.6606], ["O", 0.8437, 0.1909, 0.961], ["O", 0.0297, 0.0158, 0.6372], ["O", 0.5667, 0.0794, 0.8521], ["O", 0.343, 0.8557, 0.6857], ["In", 0.654, 0.8281, 0.8749], ["O", 0.1114, 0.1703, 0.8523], ["O", 0.1443, 0.6913, 0.8621], ["O", 0.3879, 0.3678, 0.8021], ["In", 0.1457, 0.1594, 0.9375], ["In", 0.8183, 0.4973, 0.9349], ["O", 0.5039, 0.5052, 0.6361], ["In", 0.5165, 0.842, 0.6639], ["O", 0.1593, 0.8136, 0.9617], ["O", 0.9468, 0.3096, 0.8468], ["O", 0.3206, 0.1631, 0.6372], ["O", 0.5048, 0.6486, 0.686], ["O", 0.473, 0.4799, 0.9613], ["In", 0.1076, 0.3292, 0.8756], ["O", 0.0062, 0.6737, 0.9189], ["O", 0.275, 0.4995, 0.8596], ["In", 0.2802, 0.1802, 0.828], ["O", 0.3346, 0.6657, 0.6382], ["In", 0.2525, 0.9762, 0.7812], ["O", 0.0118, 0.8382, 0.7419], ["O", 0.5091, 0.1794, 0.6976], ["O", 0.1448, 0.33, 0.9613], ["O", 0.8461, 0.6812, 0.6357], ["O", 0.565, 0.9457, 0.7667], ["In", 0.5248, 0.5426, 0.7213], ["In", 0.6701, 0.1438, 0.9303], ["Ti", 0.6846, 0.3559, 0.7111], ["O", 0.6584, 0.3251, 0.9597], ["O", 0.8736, 0.827, 0.9055], ["O", 0.8321, 0.5094, 0.7336], ["O", 0.8441, 0.3338, 0.9161], ["In", 0.4194, 0.1039, 0.873], ["O", 0.3361, 0.0079, 0.7405], ["In", 0.6346, 0.4792, 0.8681], ["O", 0.7089, 0.6763, 0.7421], ["Ti", 0.756, 0.0305, 0.7718], ["O", 0.3107, 0.3216, 0.914], ["O", 0.8374, 0.7858, 0.6901], ["Ti", 0.1626, 0.1764, 0.6609], ["In", 0.5127, 0.8243, 0.9374], ["O", 0.3057, 0.8065, 0.9154], ["O", 0.2885, 0.5364, 0.7963], ["O", 0.84, 0.1927, 0.6378], ["In", 0.332, 0.1915, 0.7166], ["O", 0.0062, 0.5461, 0.7971], ["O", 0.2988, 0.8402, 0.8019], ["In", 0.9257, 0.1031, 0.8255], ["O", 0.663, 0.8227, 0.6387], ["O", 0.5052, 0.9944, 0.637], ["In", 0.732, 0.2597, 0.8354], ["O", 0.459, 0.2942, 0.8564], ["Ti", 0.8365, 0.3424, 0.6511], ["In", 0.1634, 0.6676, 0.6604], ["O", 0.6105, 0.6349, 0.8514], ["O", 0.183, 0.5177, 0.6861], ["O", 0.6364, 0.9697, 0.9061], ["O", 0.2227, 0.6962, 0.7391], ["O", 0.2248, 0.0016, 0.856], ["O", 0.0051, 0.4995, 0.9607], ["O", 0.6907, 0.3414, 0.6358], ["In", 0.6755, 0.652, 0.6599], ["O", 0.7229, 0.3653, 0.7984], ["O", 0.001, 0.9784, 0.961], ["O", 0.8515, 0.9501, 0.8569]]}, "structure_after_r2scan": {"lattice_angstrom": [[9.567, 5.524, 0.0], [-9.567, 5.524, 0.0], [0.0, 0.0, 46.961]], "sites_fractional": [["Ga", 0.9996, 0.5018, 0.596], ["Ga", 0.1687, 0.8379, 0.5972], ["Ga", 0.0018, 0.0022, 0.598], ["Ga", 0.1652, 0.3322, 0.5962], ["Ga", 0.3355, 0.6691, 0.5976], ["Ga", 0.3309, 0.1686, 0.5984], ["Ga", 0.5006, 0.5009, 0.597], ["Ga", 0.6663, 0.8328, 0.5995], ["Ga", 0.5015, 0.0011, 0.5979], ["Ga", 0.665, 0.3344, 0.596], ["Ga", 0.8343, 0.6684, 0.597], ["Ga", 0.8325, 0.1684, 0.5977], ["N", 0.1682, 0.6694, 0.5842], ["N", 0.3356, 0.0034, 0.5841], ["N", 0.1657, 0.1671, 0.5831], ["N", 0.3324, 0.5012, 0.584], ["N", 0.5016, 0.8344, 0.5843], ["N", 0.498, 0.3332, 0.5838], ["N", 0.6673, 0.6687, 0.5838], ["N", 0.8331, 0.001, 0.5853], ["N", 0.6661, 0.1669, 0.5835], ["N", 0.8335, 0.502, 0.583], ["N", 0.0017, 0.8362, 0.5838], ["N", 0.9999, 0.3345, 0.5835], ["Ga", 0.1672, 0.6673, 0.5423], ["Ga", 0.3341, 0.0009, 0.5426], ["Ga", 0.1667, 0.1664, 0.5421], ["Ga", 0.3333, 0.5003, 0.5423], ["Ga", 0.5007, 0.8337, 0.5427], ["Ga", 0.4993, 0.333, 0.5423], ["Ga", 0.6668, 0.6674, 0.5425], ["Ga", 0.8331, 0.9998, 0.543], ["Ga", 0.6664, 0.1663, 0.5422], ["Ga", 0.8333, 0.5006, 0.5419], ["Ga", 0.0003, 0.8339, 0.5423], ["Ga", 0.9999, 0.3331, 0.5421], ["N", 0.0, 0.5, 0.5285], ["N", 0.1667, 0.8333, 0.5285], ["N", 0.0, 0.0, 0.5285], ["N", 0.1667, 0.3333, 0.5285], ["N", 0.3333, 0.6667, 0.5285], ["N", 0.3333, 0.1667, 0.5285], ["N", 0.5, 0.5, 0.5285], ["N", 0.6667, 0.8333, 0.5285], ["N", 0.5, 0.0, 0.5285], ["N", 0.6667, 0.3333, 0.5285], ["N", 0.8333, 0.6667, 0.5285], ["N", 0.8333, 0.1667, 0.5285], ["Ga", 0.0, 0.5, 0.4869], ["Ga", 0.1667, 0.8333, 0.4869], ["Ga", 0.0, 0.0, 0.4869], ["Ga", 0.1667, 0.3333, 0.4869], ["Ga", 0.3333, 0.6667, 0.4869], ["Ga", 0.3333, 0.1667, 0.4869], ["Ga", 0.5, 0.5, 0.4869], ["Ga", 0.6667, 0.8333, 0.4869], ["Ga", 0.5, 0.0, 0.4869], ["Ga", 0.6667, 0.3333, 0.4869], ["Ga", 0.8333, 0.6667, 0.4869], ["Ga", 0.8333, 0.1667, 0.4869], ["N", 0.1667, 0.6667, 0.4732], ["N", 0.3333, 1.0, 0.4732], ["N", 0.1667, 0.1667, 0.4732], ["N", 0.3333, 0.5, 0.4732], ["N", 0.5, 0.8333, 0.4732], ["N", 0.5, 0.3333, 0.4732], ["N", 0.6667, 0.6667, 0.4732], ["N", 0.8333, 1.0, 0.4732], ["N", 0.6667, 0.1667, 0.4732], ["N", 0.8333, 0.5, 0.4732], ["N", 0.0, 0.8333, 0.4732], ["N", 1.0, 0.3333, 0.4732], ["Ga", 0.1667, 0.6667, 0.4316], ["Ga", 0.3333, 1.0, 0.4316], ["Ga", 0.1667, 0.1667, 0.4316], ["Ga", 0.3333, 0.5, 0.4316], ["Ga", 0.5, 0.8333, 0.4316], ["Ga", 0.5, 0.3333, 0.4316], ["Ga", 0.6667, 0.6667, 0.4316], ["Ga", 0.8333, 1.0, 0.4316], ["Ga", 0.6667, 0.1667, 0.4316], ["Ga", 0.8333, 0.5, 0.4316], ["Ga", 0.0, 0.8333, 0.4316], ["Ga", 1.0, 0.3333, 0.4316], ["N", 0.0, 0.5, 0.4179], ["N", 0.1667, 0.8333, 0.4179], ["N", 0.0, 0.0, 0.4179], ["N", 0.1667, 0.3333, 0.4179], ["N", 0.3333, 0.6667, 0.4179], ["N", 0.3333, 0.1667, 0.4179], ["N", 0.5, 0.5, 0.4179], ["N", 0.6667, 0.8333, 0.4179], ["N", 0.5, 0.0, 0.4179], ["N", 0.6667, 0.3333, 0.4179], ["N", 0.8333, 0.6667, 0.4179], ["N", 0.8333, 0.1667, 0.4179], ["Ga", 0.0, 0.5, 0.3762], ["Ga", 0.1667, 0.8333, 0.3762], ["Ga", 0.0, 0.0, 0.3762], ["Ga", 0.1667, 0.3333, 0.3762], ["Ga", 0.3333, 0.6667, 0.3762], ["Ga", 0.3333, 0.1667, 0.3762], ["Ga", 0.5, 0.5, 0.3762], ["Ga", 0.6667, 0.8333, 0.3762], ["Ga", 0.5, 0.0, 0.3762], ["Ga", 0.6667, 0.3333, 0.3762], ["Ga", 0.8333, 0.6667, 0.3762], ["Ga", 0.8333, 0.1667, 0.3762], ["N", 0.1667, 0.6667, 0.3626], ["N", 0.3333, 1.0, 0.3626], ["N", 0.1667, 0.1667, 0.3626], ["N", 0.3333, 0.5, 0.3626], ["N", 0.5, 0.8333, 0.3626], ["N", 0.5, 0.3333, 0.3626], ["N", 0.6667, 0.6667, 0.3626], ["N", 0.8333, 1.0, 0.3626], ["N", 0.6667, 0.1667, 0.3626], ["N", 0.8333, 0.5, 0.3626], ["N", 0.0, 0.8333, 0.3626], ["N", 1.0, 0.3333, 0.3626], ["H", 0.3333, 1.0, 0.3409], ["H", 0.1667, 0.1667, 0.3409], ["H", 0.3333, 0.5, 0.3409], ["H", 0.5, 0.8333, 0.3409], ["H", 0.6667, 0.6667, 0.3409], ["H", 0.6667, 0.1667, 0.3409], ["H", 0.8333, 0.5, 0.3409], ["H", 0.0, 0.8333, 0.3409], ["H", 1.0, 0.3333, 0.3409], ["Ga", 0.0002, 0.4991, 0.0005], ["Ga", 0.1643, 0.8292, 0.0012], ["Ga", 0.997, 0.9953, 0.0001], ["Ga", 0.165, 0.334, 0.0008], ["Ga", 0.332, 0.6652, 1.0], ["Ga", 0.3321, 0.166, 0.0009], ["Ga", 0.499, 0.4998, 0.9996], ["Ga", 0.6658, 0.8309, 0.999], ["Ga", 0.5009, 0.9978, 0.0003], ["Ga", 0.6652, 0.3306, 0.9995], ["Ga", 0.8322, 0.6667, 0.9998], ["Ga", 0.8343, 0.1657, 0.0002], ["N", 0.1659, 0.6642, 0.0141], ["N", 0.333, 0.9985, 0.0133], ["N", 0.1644, 0.1654, 0.0133], ["N", 0.3324, 0.4995, 0.0137], ["N", 0.498, 0.8312, 0.0137], ["N", 0.4998, 0.3322, 0.0134], ["N", 0.666, 0.6642, 0.0136], ["N", 0.8333, 0.9994, 0.0134], ["N", 0.6666, 0.1652, 0.0133], ["N", 0.8322, 0.4985, 0.0129], ["N", 0.9992, 0.8312, 0.0141], ["N", 0.9988, 0.3331, 0.0142], ["Ga", 0.1669, 0.6662, 0.0555], ["Ga", 0.3336, 0.9998, 0.0552], ["Ga", 0.166, 0.1664, 0.0551], ["Ga", 0.3335, 0.5003, 0.0552], ["Ga", 0.4999, 0.8329, 0.0551], ["Ga", 0.5004, 0.3337, 0.0551], ["Ga", 0.6666, 0.6665, 0.055], ["Ga", 0.8331, 0.9998, 0.055], ["Ga", 0.6668, 0.1666, 0.0551], ["Ga", 0.8331, 0.5, 0.0549], ["Ga", 0.9996, 0.833, 0.0554], ["Ga", 0.9998, 0.3334, 0.0555], ["N", 0.0, 0.5, 0.0689], ["N", 0.1667, 0.8333, 0.0689], ["N", 0.0, 0.0, 0.0689], ["N", 0.1667, 0.3333, 0.0689], ["N", 0.3333, 0.6667, 0.0689], ["N", 0.3333, 0.1667, 0.0689], ["N", 0.5, 0.5, 0.0689], ["N", 0.6667, 0.8333, 0.0689], ["N", 0.5, 0.0, 0.0689], ["N", 0.6667, 0.3333, 0.0689], ["N", 0.8333, 0.6667, 0.0689], ["N", 0.8333, 0.1667, 0.0689], ["Ga", 0.0, 0.5, 0.1106], ["Ga", 0.1667, 0.8333, 0.1106], ["Ga", 0.0, 0.0, 0.1106], ["Ga", 0.1667, 0.3333, 0.1106], ["Ga", 0.3333, 0.6667, 0.1106], ["Ga", 0.3333, 0.1667, 0.1106], ["Ga", 0.5, 0.5, 0.1106], ["Ga", 0.6667, 0.8333, 0.1106], ["Ga", 0.5, 0.0, 0.1106], ["Ga", 0.6667, 0.3333, 0.1106], ["Ga", 0.8333, 0.6667, 0.1106], ["Ga", 0.8333, 0.1667, 0.1106], ["N", 0.1667, 0.6667, 0.1242], ["N", 0.3333, 1.0, 0.1242], ["N", 0.1667, 0.1667, 0.1242], ["N", 0.3333, 0.5, 0.1242], ["N", 0.5, 0.8333, 0.1242], ["N", 0.5, 0.3333, 0.1242], ["N", 0.6667, 0.6667, 0.1242], ["N", 0.8333, 1.0, 0.1242], ["N", 0.6667, 0.1667, 0.1242], ["N", 0.8333, 0.5, 0.1242], ["N", 0.0, 0.8333, 0.1242], ["N", 1.0, 0.3333, 0.1242], ["Ga", 0.1667, 0.6667, 0.1659], ["Ga", 0.3333, 1.0, 0.1659], ["Ga", 0.1667, 0.1667, 0.1659], ["Ga", 0.3333, 0.5, 0.1659], ["Ga", 0.5, 0.8333, 0.1659], ["Ga", 0.5, 0.3333, 0.1659], ["Ga", 0.6667, 0.6667, 0.1659], ["Ga", 0.8333, 1.0, 0.1659], ["Ga", 0.6667, 0.1667, 0.1659], ["Ga", 0.8333, 0.5, 0.1659], ["Ga", 0.0, 0.8333, 0.1659], ["Ga", 1.0, 0.3333, 0.1659], ["N", 0.0, 0.5, 0.1795], ["N", 0.1667, 0.8333, 0.1795], ["N", 0.0, 0.0, 0.1795], ["N", 0.1667, 0.3333, 0.1795], ["N", 0.3333, 0.6667, 0.1795], ["N", 0.3333, 0.1667, 0.1795], ["N", 0.5, 0.5, 0.1795], ["N", 0.6667, 0.8333, 0.1795], ["N", 0.5, 0.0, 0.1795], ["N", 0.6667, 0.3333, 0.1795], ["N", 0.8333, 0.6667, 0.1795], ["N", 0.8333, 0.1667, 0.1795], ["Ga", 0.0, 0.5, 0.2212], ["Ga", 0.1667, 0.8333, 0.2212], ["Ga", 0.0, 0.0, 0.2212], ["Ga", 0.1667, 0.3333, 0.2212], ["Ga", 0.3333, 0.6667, 0.2212], ["Ga", 0.3333, 0.1667, 0.2212], ["Ga", 0.5, 0.5, 0.2212], ["Ga", 0.6667, 0.8333, 0.2212], ["Ga", 0.5, 0.0, 0.2212], ["Ga", 0.6667, 0.3333, 0.2212], ["Ga", 0.8333, 0.6667, 0.2212], ["Ga", 0.8333, 0.1667, 0.2212], ["N", 0.1667, 0.6667, 0.2348], ["N", 0.3333, 1.0, 0.2348], ["N", 0.1667, 0.1667, 0.2348], ["N", 0.3333, 0.5, 0.2348], ["N", 0.5, 0.8333, 0.2348], ["N", 0.5, 0.3333, 0.2348], ["N", 0.6667, 0.6667, 0.2348], ["N", 0.8333, 1.0, 0.2348], ["N", 0.6667, 0.1667, 0.2348], ["N", 0.8333, 0.5, 0.2348], ["N", 0.0, 0.8333, 0.2348], ["N", 1.0, 0.3333, 0.2348], ["H", 0.3333, 1.0, 0.2566], ["H", 0.1667, 0.1667, 0.2566], ["H", 0.3333, 0.5, 0.2566], ["H", 0.5, 0.8333, 0.2566], ["H", 0.6667, 0.6667, 0.2566], ["H", 0.6667, 0.1667, 0.2566], ["H", 0.8333, 0.5, 0.2566], ["H", 0.0, 0.8333, 0.2566], ["H", 1.0, 0.3333, 0.2566], ["O", 0.1718, 0.8411, 0.637], ["O", 0.2915, 0.4686, 0.7365], ["O", 0.6649, 0.828, 0.9613], ["O", 0.1174, 0.0137, 0.8026], ["O", 0.4954, 0.356, 0.7389], ["In", 0.8638, 0.3978, 0.7635], ["Ti", 0.1523, 0.6632, 0.9344], ["In", 0.2287, 0.6482, 0.7802], ["O", 0.9825, 0.3533, 0.7336], ["O", 0.7896, 0.3155, 0.6902], ["O", 0.1514, 0.506, 0.9155], ["O", 0.4305, 0.1121, 0.8017], ["In", 0.24, 0.3434, 0.7747], ["In", 0.3383, 0.5053, 0.9338], ["O", 0.1822, 0.0103, 0.6871], ["O", 0.7368, 0.101, 0.8059], ["O", 0.4891, 0.1486, 0.915], ["In", 0.5162, 0.0226, 0.7259], ["O", 0.1451, 0.9856, 0.9154], ["O", 0.1681, 0.3199, 0.6358], ["O", 0.6393, 0.4909, 0.6935], ["O", 0.4665, 0.6767, 0.9034], ["In", 0.8512, 0.1606, 0.7048], ["O", 0.502, 0.9969, 0.96], ["Ti", 0.1518, 0.4933, 0.7213], ["O", 0.2983, 0.3123, 0.6847], ["O", 0.3222, 0.6618, 0.96], ["O", 0.6578, 0.4751, 0.9101], ["O", 0.0287, 0.6951, 0.6874], ["O", 0.8089, 0.4513, 0.8538], ["In", 0.5381, 0.297, 0.7781], ["In", 0.4917, 0.3326, 0.935], ["In", 0.4976, 0.9493, 0.8143], ["O", 0.656, 0.2314, 0.7441], ["In", 0.0111, 0.523, 0.8379], ["O", 0.9913, 0.5005, 0.6359], ["O", 0.0128, 0.161, 0.6846], ["In", 0.0022, 0.0168, 0.7646], ["Ti", 0.9875, 0.3299, 0.9371], ["O", 0.6456, 0.9986, 0.698], ["In", 0.3321, 0.4898, 0.6595], ["O", 0.2044, 0.1638, 0.7511], ["In", 0.4419, 0.5683, 0.8282], ["O", 0.4897, 0.7887, 0.8436], ["In", 0.169, 0.8331, 0.7158], ["O", 0.0379, 0.2116, 0.7885], ["In", 0.3196, 0.9858, 0.9384], ["O", 0.8165, 0.9166, 0.7919], ["O", 0.8502, 0.676, 0.9604], ["Ti", 0.966, 0.8255, 0.935], ["In", 0.3199, 0.6948, 0.8752], ["O", 0.0182, 0.2162, 0.9119], ["In", 0.3622, 0.0351, 0.6603], ["O", 0.3254, 0.1595, 0.9609], ["In", 0.0416, 0.9658, 0.8738], ["Ti", 0.8314, 0.6918, 0.7252], ["O", 0.8449, 0.0566, 0.7429], ["In", 0.9978, 0.8402, 0.6612], ["O", 0.8476, 0.1926, 0.9609], ["O", 0.0199, 0.0131, 0.6375], ["O", 0.5741, 0.077, 0.851], ["O", 0.3471, 0.8611, 0.6878], ["In", 0.6615, 0.8305, 0.8756], ["O", 0.1201, 0.1704, 0.8526], ["O", 0.1438, 0.6848, 0.8609], ["O", 0.4005, 0.3578, 0.8026], ["In", 0.1497, 0.1618, 0.9374], ["In", 0.8226, 0.4997, 0.9349], ["O", 0.4987, 0.5052, 0.6358], ["In", 0.5224, 0.8529, 0.6652], ["O", 0.1643, 0.8151, 0.9617], ["O", 0.9486, 0.3017, 0.8459], ["O", 0.3094, 0.1605, 0.6371], ["O", 0.4951, 0.651, 0.686], ["O", 0.4776, 0.4821, 0.9609], ["In", 0.1146, 0.329, 0.8753], ["O", 0.0099, 0.6781, 0.9186], ["O", 0.2711, 0.4995, 0.856], ["In", 0.2893, 0.1765, 0.8287], ["O", 0.332, 0.6675, 0.6379], ["In", 0.2437, 0.9618, 0.7819], ["O", 0.9979, 0.8336, 0.7432], ["O", 0.4922, 0.1755, 0.6972], ["O", 0.1488, 0.3326, 0.9611], ["O", 0.8397, 0.6833, 0.6358], ["O", 0.5414, 0.9174, 0.7674], ["In", 0.5017, 0.5399, 0.7216], ["In", 0.6738, 0.1453, 0.9313], ["Ti", 0.6604, 0.3546, 0.7103], ["O", 0.662, 0.3271, 0.9596], ["O", 0.8739, 0.8283, 0.9049], ["O", 0.8084, 0.5083, 0.7342], ["O", 0.8481, 0.3353, 0.9161], ["In", 0.4296, 0.0996, 0.8735], ["O", 0.3223, 0.9881, 0.7412], ["In", 0.6475, 0.4785, 0.8668], ["O", 0.6847, 0.6802, 0.7425], ["Ti", 0.7303, 0.9932, 0.7735], ["O", 0.3139, 0.3246, 0.9134], ["O", 0.8292, 0.7752, 0.6912], ["Ti", 0.1436, 0.1756, 0.6604], ["In", 0.5143, 0.8254, 0.9371], ["O", 0.308, 0.8083, 0.9149], ["O", 0.3368, 0.5539, 0.7915], ["O", 0.8337, 0.2005, 0.6365], ["In", 0.3172, 0.1853, 0.7151], ["O", 0.0246, 0.5175, 0.7934], ["O", 0.2864, 0.8231, 0.8026], ["In", 0.9325, 0.1083, 0.8249], ["O", 0.6569, 0.8217, 0.6388], ["O", 0.498, 0.9935, 0.6372], ["In", 0.7352, 0.258, 0.8337], ["O", 0.4736, 0.2896, 0.8559], ["Ti", 0.828, 0.3452, 0.6509], ["In", 0.1609, 0.6671, 0.659], ["O", 0.6194, 0.6362, 0.8524], ["O", 0.1717, 0.5097, 0.6839], ["O", 0.6397, 0.972, 0.9059], ["O", 0.18, 0.6581, 0.7379], ["O", 0.2337, 0.0006, 0.8567], ["O", 0.009, 0.5026, 0.9604], ["O", 0.6843, 0.3453, 0.635], ["In", 0.6677, 0.6514, 0.6601], ["O", 0.7277, 0.367, 0.7973], ["O", 0.0043, 0.9806, 0.9607], ["O", 0.8568, 0.9536, 0.8565]]}, "definitions": "The barrier for holes is the channel's valence edge less the insulator's, and that for electrons is the insulator's conduction edge less the channel's. By our own rule, the glass's valence edge passes over one filled level for every 20 anions, which in oxides usually puts it 0.2 to 0.7 eV under the highest, and with nitrogen can put it further. Its conduction edge passes over up to as many empty levels that are spread over fewer than ten atoms.", "run_times": ["r²SCAN and HSE06 on the channel's crystal (4 atoms): 11 s on 16 vCPUs (Intel Xeon).", "melt, quench and vibrations of the glass with PET-MAD, 6 runs (117 atoms): 2,919 to 3,316 s each on 4 vCPUs (AMD EPYC).", "r²SCAN relaxation of the glass in the DFT code, 6 runs (117 atoms): 172 to 987 s each on 16 vCPUs (AMD EPYC, Intel Xeon).", "levels of the glass in the DFT code, once with HSE06 and twice with dielectric-dependent PBE0, 6 runs (117 atoms): 412 to 1,124 s each on 16 vCPUs (AMD EPYC, Intel Xeon).", "melt and quench of the insulator on the channel with PET-MAD, 10 runs (294 atoms): 787 to 2,354 s each on 16 vCPUs (AMD EPYC, Intel Xeon).", "r²SCAN relaxation of the stack in the DFT code, 10 runs (384 atoms): 371 to 877 s each on 16 vCPUs (AMD EPYC, Intel Xeon)."]}